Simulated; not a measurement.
{"series": "Ir(cyclo[C(CHCH3)CHCHCHCH])(chd)* → Ir(chd)* + cyclo[C(CHCH3)CHCHCHCH]* (chd is 1,3-cyclohexadiene, C6H8), on the clean faces of conductors", "what_changes": "the face", "about": "These values are gathered from the members' own records, and the series may have further members that aren't given here. A pair of members is compared in the methods that have both. The methods disagree on it if two put it in opposite orders, each by more than any stated margin, and it's otherwise too close to tell if one is within that margin. Signs are counted likewise. A percentage is null where the mean size is within the margin. Agreement between methods doesn't show that they're right.", "quantities": [{"quantity": "the reaction's energy, in eV", "methods_and_checks": ["Plane-wave PAW DFT. rev-vdW-DF2 made the structures and vibrations, from starts that learned potentials proposed, and r²SCAN+rVV10, optB88-vdW and RPBE are single points on those structures. optB88-vdW is close kin to rev-vdW-DF2, so their agreement shows little, and RPBE has no dispersion, so it binds large fragments too weakly. A star marks what is adsorbed. Each fragment is alone in its cell on a clean face, where a film that grows is crowded and rough. Energies are electronic, with no zero-point energy unless they say so. Against 9 binding energies of H, O and small molecules on Ru, Rh and Ir, derived from measurements, the mean absolute error was 0.33 eV (29% of the mean size) in rev-vdW-DF2, 0.49 (43%) in r²SCAN+rVV10, 0.33 (29%) in optB88-vdW and 0.29 (25%) in RPBE. In rev-vdW-DF2, all of them were too strong. RPBE's error is mostly that of NH₃ and two alkanes, which it binds too weakly or not at all. In rev-vdW-DF2, 7 differences between them of over 0.2 eV (0.61 on average) were 25% off, and 100% had the right sign. So rev-vdW-DF2 missed our pass mark (0.2 eV and 25%, with differences under 50% off and 85% right in sign). Trends between faces are barely tested. No measured case had a halogen, a precursor or a large ligand, or was on Mo or a compound. In all 26 whole reactions that were checked against tabulated enthalpies (of metal halides, carbonyls and RuO₄), all four methods put the way from the gaseous precursor to the film too far uphill, by a mean 1.6 to 1.9 eV a molecule (47% to 57% of the mean size). Their spread doesn't show this error, and how it's shared among the steps is unknown."], "members": [{"member": "Ir(111)", "note": "Ir(cyclo[C(CHCH3)CHCHCHCH])(chd)* has a ring that lies on the slab, and holds its Ir by only one carbon, so it's well on the way to splitting.", "rev-vdW-DF2": -0.46, "r²SCAN+rVV10": -0.48, "optB88-vdW": -0.48, "RPBE": -1.16}, {"member": "Ir(211)", "note": "Ir(cyclo[C(CHCH3)CHCHCHCH])(chd)* has a ring that lies on the slab, and holds its Ir by only one carbon, so it's well on the way to splitting.", "rev-vdW-DF2": -0.59, "r²SCAN+rVV10": -0.62, "optB88-vdW": -0.57, "RPBE": -0.69}], "agreement": {"margin": 0.05, "all methods but RPBE": {"on_each_member's_sign": {"agree": 2, "disagree": 0}, "on_each_pair's_order": {"agree": 1, "disagree": 0}}, "all methods": {"on_each_member's_sign": {"agree": 2, "disagree": 0}, "on_each_pair's_order": {"agree": 0, "disagree": 1}}, "r²SCAN+rVV10 against rev-vdW-DF2": {"on_each_member's_sign": {"agree": 2, "disagree": 0}, "on_each_pair's_order": {"agree": 1, "disagree": 0}, "mean_difference": -0.025, "mean_absolute_difference_as_percent_of_the_mean_size": 4.8, "mean_absolute_difference_in_changes_between_members_as_percent_of_their_mean_size": 7.7}, "optB88-vdW against rev-vdW-DF2": {"on_each_member's_sign": {"agree": 2, "disagree": 0}, "on_each_pair's_order": {"agree": 1, "disagree": 0}, "mean_difference": 0.0, "mean_absolute_difference_as_percent_of_the_mean_size": 3.8, "mean_absolute_difference_in_changes_between_members_as_percent_of_their_mean_size": 30.8}, "RPBE against rev-vdW-DF2": {"on_each_member's_sign": {"agree": 2, "disagree": 0}, "on_each_pair's_order": {"agree": 0, "disagree": 1}, "mean_difference": -0.4, "mean_absolute_difference_as_percent_of_the_mean_size": 76.2, "mean_absolute_difference_in_changes_between_members_as_percent_of_their_mean_size": 461.5}}}, {"quantity": "the barrier, as the rise from the reactants to the highest of them, the top and the products, in eV", "methods_and_checks": ["Plane-wave PAW DFT. rev-vdW-DF2 made the structures and vibrations, from starts that learned potentials proposed, and r²SCAN+rVV10, optB88-vdW and RPBE are single points on those structures. optB88-vdW is close kin to rev-vdW-DF2, so their agreement shows little, and RPBE has no dispersion, so it binds large fragments too weakly. A star marks what is adsorbed. Each fragment is alone in its cell on a clean face, where a film that grows is crowded and rough. Energies are electronic, with no zero-point energy unless they say so. Against 15 barriers of small molecules on Ru, Rh, Ir and NiAl, derived from measurements (three are those of functionals that match molecular beams, one of them RPBE), the mean absolute error was 0.41 eV (46% of the mean size) in rev-vdW-DF2, 0.50 (55%) in r²SCAN+rVV10, 0.35 (39%) in optB88-vdW and 0.16 (18%) in RPBE. On average rev-vdW-DF2 put the 7 from the gas 0.56 eV (77%) too low, the 5 splittings on the surface 0.29 eV (31%) too low and the 3 recombinations 0.28 eV (22%) too high. In rev-vdW-DF2, 29 differences between them of over 0.2 eV (0.87 on average) were 58% off, and 86% had the right sign. So rev-vdW-DF2 missed our pass mark (0.2 eV and 25%, with differences under 50% off and 85% right in sign). RPBE met it. Trends between faces are barely tested. No measured case had a halogen, a precursor or a large ligand, or was on Mo or a silicide. In all 26 whole reactions that were checked against tabulated enthalpies (of metal halides, carbonyls and RuO₄), all four methods put the way from the gaseous precursor to the film too far uphill, by a mean 1.6 to 1.9 eV a molecule (47% to 57% of the mean size). Their spread doesn't show this error, and how it's shared among the steps is unknown."], "members": [{"member": "Ir(111)", "note": "Ir(cyclo[C(CHCH3)CHCHCHCH])(chd)* has a ring that lies on the slab, and holds its Ir by only one carbon, so it's well on the way to splitting.", "rev-vdW-DF2": 0.51, "r²SCAN+rVV10": 0.59, "optB88-vdW": 0.47, "RPBE": 0.25}, {"member": "Ir(211)", "note": "On the lowest proposed path DFT found no saddle, and its products relaxed straight back to the reactants. The path may rise further, so the barrier is a lower bound for it. Ir(cyclo[C(CHCH3)CHCHCHCH])(chd)* has a ring that lies on the slab, and holds its Ir by only one carbon, so it's well on the way to splitting. ", "rev-vdW-DF2": 0.33, "r²SCAN+rVV10": 0.41, "optB88-vdW": 0.37, "RPBE": 0.31}], "agreement": {"margin": 0.05, "all methods but RPBE": {"on_each_member's_sign": {"agree": 2, "disagree": 0}, "on_each_pair's_order": {"agree": 1, "disagree": 0}}, "all methods": {"on_each_member's_sign": {"agree": 2, "disagree": 0}, "on_each_pair's_order": {"agree": 0, "disagree": 1}}, "r²SCAN+rVV10 against rev-vdW-DF2": {"on_each_member's_sign": {"agree": 2, "disagree": 0}, "on_each_pair's_order": {"agree": 1, "disagree": 0}, "mean_difference": 0.08, "mean_absolute_difference_as_percent_of_the_mean_size": 19.0, "mean_absolute_difference_in_changes_between_members_as_percent_of_their_mean_size": 0.0}, "optB88-vdW against rev-vdW-DF2": {"on_each_member's_sign": {"agree": 2, "disagree": 0}, "on_each_pair's_order": {"agree": 1, "disagree": 0}, "mean_difference": 0.0, "mean_absolute_difference_as_percent_of_the_mean_size": 9.5, "mean_absolute_difference_in_changes_between_members_as_percent_of_their_mean_size": 44.4}, "RPBE against rev-vdW-DF2": {"on_each_member's_sign": {"agree": 2, "disagree": 0}, "on_each_pair's_order": {"agree": 0, "disagree": 1}, "mean_difference": -0.14, "mean_absolute_difference_as_percent_of_the_mean_size": 33.3, "mean_absolute_difference_in_changes_between_members_as_percent_of_their_mean_size": 133.3}}}]}